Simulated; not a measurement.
{"material": "amorphous Ta₆₀Hf₄₀ oxide", "nominal_atomic_percent": {"Hf": 12.12, "O": 69.7, "Ta": 18.18}, "how_its_cells_were_made": "The learned potential PET-MAD-S 1.6 cooled 6 melts of about 99 atoms (starting temperature 4300 to 4500 K) at 95 to 99 K/ps, with its pressure corrected to DFT's, to 45% of their starting temperature, and then to 300 K in a few ps. VASP, in r²SCAN+rVV10 without spin, then relaxed each glass's atoms and volume at 0 K. Springs kept the hot anions from pairing. So fast a quench leaves more disorder than a real glass has, and the composition may really crystallise or unmix.", "cells": 6, "density": {"method": "The volume that VASP's r²SCAN+rVV10 gave after the learned potential's quench.", "known_error": "It was 4% from the measured density (root mean square) in 45 oxide glasses and dense films.", "g_per_cm3": 8.36}, "thermal_conductivity": {"method": "Calculated by the harmonic theory of Allen and Feldman, in r²SCAN+rVV10 without spin, by our plane-wave PAW DFT code. That relaxed each cell's atoms again at its volume, to 0.003 eV/Å, and found its force constants by perturbation theory, at 500 eV and Γ. They were interpolated to 4×4×4 wavevectors, with the long-ranged forces of the Born charges. A mode's diffusivity sums its couplings to the others by the heat flux, and we gave that sum's delta function a Gaussian's standard deviation of 1.1 to 1.2 meV, which is four spacings of the lower half of the modes. The modes have Bose–Einstein statistics, and the structure is frozen at every temperature. Anharmonicity, the long free paths of sound waves, any electrons' heat and a film's interfaces are left out.", "known_error": "It usually reads low, and it failed its check on films. For about 55 bulk oxide glasses at room temperature, it gave a median 0.8 of the measured value, and 0.65 to 1.1 for eight in ten. About a quarter of those were measured as diffusivities, which we multiplied by our own heat capacities. For 19 oxide and nitride films the median was 0.8 too, but that range was 0.5 to 1.6, and it predicted the changes between one laboratory's films no better than assuming none. In–Zn and In–Ga–Zn oxides read 0.45 to 0.75, and no oxide of Hf or Zr could be checked. Other temperatures are nearly unchecked, and the cold values can be much lower still, as Si₃N₄'s was at 100 K.", "numerical_tests": "In tests on three to fourteen oxide cells each, other k-points, a higher cutoff or HSE06 moved the value at 300 K by under 2%. Twice the atoms moved Al₂O₃'s by 2%, and SiO₂'s by −1 ± 8%. VASP's force constants, with our own sum, agreed within 3% in two cells.", "cautions": ["Some of these results are doubtful; see the notes after them."], "at_300_k_w_per_m_k": 0.741, "its_standard_error_over_the_cells": 0.02, "by_cell_at_300_k_w_per_m_k": {"1": 0.773, "2": 0.817, "3": 0.694, "4": 0.696, "5": 0.712, "6": 0.752}, "thermal_diffusivity_at_300_k_mm2_per_s": 0.314, "by_temperature_w_per_m_k": {"100 K": 0.375, "150 K": 0.508, "200 K": 0.609, "250 K": 0.685, "300 K": 0.741, "400 K": 0.814, "500 K": 0.857, "600 K": 0.883}, "notes_on_the_results": {"cautions": ["In cells 2 and 6, some interpolated modes away from Γ are imaginary, and are left out."]}}, "minimum_thermal_conductivity": {"method": "Cahill and Pohl's formula, for comparison, with the speeds of sound from Voigt's averages of VASP's r²SCAN+rVV10 elastic constants. For those a learned potential proposed how the ions follow a strain.", "known_error": "For about 75 oxides and nitrides, the value at 300 K was a median 1.0 times the measured one, and 0.7 to 1.6 for eight in ten. Such cells' Young's moduli average about a fifth under the measured ones, so the speeds are probably a tenth low.", "longitudinal_and_transverse_speeds_km_per_s": [4.33, 2.36], "at_300_k_w_per_m_k": 0.84, "at_high_temperature_w_per_m_k": 0.91}, "thermodynamics": {"method": "Our harmonic sums over the same r²SCAN+rVV10 modes of our DFT code, at constant volume.", "known_error": "They weren't checked against measurements. They leave out anharmonicity, expansion, the glass transition and the configurational entropy.", "heat_capacity_j_per_g_k": {"100 K": 0.122, "150 K": 0.179, "200 K": 0.224, "250 K": 0.257, "300 K": 0.282, "400 K": 0.316, "500 K": 0.335, "600 K": 0.347}, "vibrational_entropy_at_300_k_j_per_k_and_mole_of_atoms": 20.3, "zero_point_energy_mev_per_atom": 70.4}, "vibrations": {"method": "Our sums over the same harmonic r²SCAN+rVV10 modes and Allen–Feldman diffusivities of our DFT code, with the cells pooled. A participation ratio is 1 where all atoms share a mode's energy equally.", "known_error": "They weren't checked against measurements. In four cells of various glasses, VASP's wavenumbers agreed within about 5 cm⁻¹ (root mean square). So small a cell describes the lowest band poorly, and overstates a localised mode's participation ratio.", "columns": ["per cent of the modes", "their mean diffusivity in mm²/s", "per cent of the conductivity at 300 K", "their mean participation ratio at Γ", "per cent of the infrared intensity at Γ, by the Born charges of every cell"], "by_wavenumber_per_cm": {"0 to 100": [10.8, 0.5, 22.9, 0.24, 0.9], "100 to 200": [18.7, 0.327, 25.1, 0.32, 4.4], "200 to 300": [15.7, 0.265, 15.8, 0.37, 13.3], "300 to 400": [13.2, 0.286, 12.9, 0.35, 18.7], "400 to 500": [12.6, 0.241, 9.0, 0.28, 15.8], "500 to 600": [8.9, 0.246, 5.4, 0.22, 15.8], "600 to 700": [8.1, 0.279, 4.6, 0.23, 17.3], "700 to 800": [4.8, 0.308, 2.4, 0.22, 7.1], "800 to 900": [4.5, 0.276, 1.6, 0.18, 4.4], "900 to 1000": [2.7, 0.137, 0.4, 0.09, 2.3], "1000 to 1100": [0.1, 0.015, 0.0, 0.04, 0.1]}}, "dielectric_response": {"method": "Perturbation theory in r²SCAN+rVV10 by our DFT code, on a shifted 2×2×2 mesh, with the ions' part from the harmonic modes at Γ. One soft mode can dominate that part in a cell, so these are medians over every cell.", "known_error": "These weren't themselves checked against measurements. In 356 oxide cells both constants were a median 2% above those of a method in VASP, whose static constant erred by about 25% against measured oxides. That one was 1.6 to 1.8 times too high for five of nine films with much La or Zr, and only 0.4 to 0.6 of the four highest measured constants, those of Nb₂O₅, SrTa₂O₆, LaLuO₃ and a bismuth borate.", "electronic_dielectric_constant": 4.36, "static_dielectric_constant": 21.2, "mean_born_charges_e": {"Hf": 5.28, "O": -2.48, "Ta": 5.96}}, "run_times": ["r²SCAN+rVV10 relaxation, perturbation theory with a field and Allen–Feldman sums in our DFT code, 6 runs (99 atoms): 645 to 734 s each on 16 vCPUs (AMD EPYC)."]}